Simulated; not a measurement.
{"formula": "Cs3ErF6", "space_group": "C2/m", "property": "relaxed structure and formation energy", "method": {"name": "r²SCAN", "program": "our DFT code", "known_error": "On compounds of trivalent lanthanides with 4f in the core in our tests, it missed measured volumes by 1.5% and five formation enthalpies by 0.1 eV per atom on average. Its competing phases and elements may have used any of our builds. Put on one zero, their energies agreed within 0.13 meV per atom in nine of ten, but about one magnetic run in fifty ended in another state."}, "notes": ["A learned potential took the relaxation's first steps, and DFT finished it. No distortion of lower symmetry was looked for, except any that an order of spins or orbitals brings, so the crystal may be unstable against one.", "The hull is built from a list of measured and predicted phases of these elements, in the same method. Most of those were relaxed by a learned potential and then loosely by DFT, which in a few left the potential's cell as it was.", "A label such as Cs1 counts that element's sites, in the structure's order.", "The formation energy is relative to bcc Cs, hcp Er (taken without spin, though weak 5d moments would lower that metal by about 20 meV per atom in r²SCAN with 4f frozen) and F₂ molecules.", "Er is calculated as trivalent, with its 4f electrons held in the core, so their moment and levels are left out. Its PAW file is pslibrary's, regenerated with an added f projector that was set by agreement with VASP.", "Holding 4f in the core leaves false steps in formation energy from one lanthanide to the next. The energy above the hull mostly cancels these steps. A frozen 4f shell overstates the lanthanides' contraction. In our r²SCAN tests against measured cells, insulators' volumes were typically 2% too large with Pr or Nd and 1 to 2% too small with Dy to Tm, against 0.5% too large with Y, La or Lu.", "The gap in r²SCAN is usually too narrow, but the 4f levels that are left out, above all Pr's and Tb's, can really lie inside a wide gap, and make the real one narrower still."], "caution": "Some of these results are doubtful; see the notes after them.", "structure": {"cell": {"a": 11.738, "b": 6.801, "c": 7.06, "beta": 123.7}, "sites": [["Cs", "2a", 0, 0, 0], ["Cs", "4i", 0.2439, 0, 0.7329], ["Er", "2d", 0, 0.5, 0.5], ["F", "4i", 0.2957, 0, 0.1976], ["F", "8j", 0.0595, 0.2781, 0.3546]], "relaxed_in": "r²SCAN", "before_relaxation": {"source": "a calculated one from the Alexandria database", "space_group": "C2/m", "cell": {"a": 11.946, "b": 6.931, "c": 7.104, "beta": 123.72}, "sites": [["Cs", "2a", 0, 0, 0], ["Cs", "4i", 0.2443, 0, 0.7294], ["Er", "2d", 0, 0.5, 0.5], ["F", "4i", 0.2965, 0, 0.195], ["F", "8j", 0.0601, 0.2797, 0.3552]]}}, "values": {"formation_energy_eV_per_atom": -3.593, "energy_above_hull_meV_per_atom": 0, "band_gap_eV": 6.96, "gap_is_direct": false, "least_direct_gap_eV": 7.08, "density_g_per_cm3": 4.82, "volume_Å3_per_atom": 23.44, "magnetic_order_without_4f_moments": "none", "dimensions_of_bonding": 3, "is_polar": false, "nearest_neighbours_Å": {"Er–F": 2.15, "Cs–F": 2.9}, "neighbours": {"Cs1": "6 F (4 at 2.90 and 2 at 2.94 Å) [CsF₆ octahedron, angles 82 to 98°]", "Cs2": "9 F (5 at 2.99 to 3.09 and 4 at 3.50 to 3.77 Å) [3 more F at 4.15 Å]", "Er": "6 F at 2.15 Å [ErF₆ octahedron]", "F1": "1 Er at 2.15 Å and 4 Cs (1 at 2.94, 1 at 2.99 and 2 at 3.50 Å)", "F2": "1 Er at 2.15 Å and 4 Cs (3 at 2.90 to 3.09 and 1 at 3.77 Å)"}, "lowest_mixture_of_other_formulas": [{"formula": "Cs2ErF5", "space_group": "Pnma", "share_of_atoms": 0.8, "formation_energy_eV_per_atom": -3.758, "structure_is_from": "Alexandria"}, {"formula": "CsF", "space_group": "Fm-3m", "share_of_atoms": 0.2, "formation_energy_eV_per_atom": -2.856, "structure_is_from": "the Materials Project"}], "energy_above_that_mixture_meV_per_atom": -15}, "notes_on_the_results": {"notes": ["Learned potentials relaxed some other structures of this formula and put them higher, and DFT didn't calculate them, so one may still be lower. The nearest is in space group Fm-3m, and is estimated to lie about 35 meV per atom higher.", "The relaxed crystal is itself among the listed phases, one from Alexandria.", "No moments survive from a start with parallel spins.", "The band gap is indirect, from the zone-boundary point k = (0, 0, 0.5) to Γ. The least direct gap lies at Γ. Here k is in the reciprocal axes of the conventional cell."]}, "run_times": {"relaxation_and_ground_state": ["The learned potential PET-OMat, first guess at the structure, which DFT may not use (10 atoms): 8 s on 4 vCPUs (AMD EPYC).", "Our DFT code, r²SCAN single point, 2 runs (10 atoms): 16 s (180 k-points) and 24 s (48 k-points, spin-polarised) on 4 vCPUs (Intel Xeon).", "Our DFT code, r²SCAN relaxation (10 atoms, 48 k-points, 5 steps): 12 s on 4 vCPUs (Intel Xeon).", "Our DFT code, r²SCAN single point with band energies, 2 runs (10 atoms, 48 k-points): 12 s (bands at 10 k-points) and 19 s (bands at 69 k-points) on 4 vCPUs (Intel Xeon).", "Together these used 6.1 vCPU-minutes."]}}